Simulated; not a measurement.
{"material": "amorphous SiO₂/largely crystalline HfO₂ with an oxide layer of 75% Al and 25% Po", "family": "dipole layers between amorphous silica and largely crystalline hafnia", "design": {"dopant": "Po", "codopant": "Al", "share": 75}, "added_cations_1e14_per_cm2": {"Al": 5.44, "Po": 1.81}, "method": "Learned potentials made this structure. NEP89 quenched the two films, and PET-MAD relaxed them, and then, with every mass set to 25 u, melted the middle of the stack at 5000 K, held it at 3200 K for 4.5 ps, cooled it to 1400 K in 9 ps and then to 100 K, and relaxed it. r²SCAN at 500 eV (PAW, Γ point, dipole correction) then relaxed it for up to 12 steps, towards 0.12 eV/Å. Atoms tagged 0 stayed where the potentials put them, and those tagged 2 moved as one body. The undoped stacks' and crystalline oxides' values were calculated beforehand in the DFT code, with the same PAW files. A threshold shift is the vacuum step of a blank, which is the same stack with a layer of HfO₂, less this stack's.", "check_against_measurements": "This method missed its check: for six elements, differences between mean shifts were 0.32 V off, where 0.25 was allowed and predicting no change gives 0.44. That supports a large change's direction, and not its size. The other quantities are unchecked. Measured with Al alone, in other stacks: +40 mV for each 10¹⁴/cm² (Suarez-Segovia et al., IEEE Electron Device Letters), and +0.12 V for 0.56 nm of its oxide (Zheng et al., IEEE Transactions on Electron Devices, 2022). No measured shift was compared for Po.", "limits": "There is no silicon channel, gate metal or fixed charge, and the layer was put at the interface by hand. The potentials have no explicit long-range electrostatics. PET-MAD's energies favour large dipoles more than r²SCAN's do, so it probably exaggerates differences between layers. The slab's free faces can set its gap. The melt's height is fixed by an assumed volume for each oxide, which the added thickness mostly repeats.", "note": "This is one small glass. Its step scatters from glass to glass by 0.6 to 1.2 V, depending on the layer, so only the mean of many is a prediction. A state's shares are as the DFT code divides it among the atoms, and another division would give other shares.", "zero_of_the_shifts": "The blank only adds HfO₂ to HfO₂, which should shift nothing, yet its vacuum step lies 0.26 ± 0.05 V from that of the stack with no layer, for an unknown cause. So the zero of these shifts is unsure by about that much, and those from the blank were mostly more negative than the measured ones.", "threshold_shift_of_all_cells_V": {"mean": -0.368, "standard_error": 0.079, "cells": 126, "mean_from_the_stack_with_no_layer": -0.106}, "r2SCAN": {"vacuum_step_hafnia_less_silica_eV": -0.999, "slab_gap_eV": 3.489, "highest_filled_state_shares": {"O": 0.95, "Si": 0.0, "Hf": 0.05, "Al": 0.0, "Po": 0.0}, "lowest_empty_state_shares": {"O": 0.47, "Si": 0.01, "Hf": 0.06, "Al": 0.04, "Po": 0.42}, "threshold_shift_V": -0.641, "largest_force_left_eV_per_angstrom": 6.559, "dopants": {"Al": {"effective_coordination_number": 4.02, "oxygen_bond_angstrom": 1.788, "share_of_its_oxygens_on_Si": 0.5, "share_of_its_oxygens_on_Hf": 0.36}, "Po": {"effective_coordination_number": 3.99, "oxygen_bond_angstrom": 2.092, "share_of_its_oxygens_on_Si": 0.5, "share_of_its_oxygens_on_Hf": 0.4}}, "Si_O_Si_bridges": 43, "oxygens_on_one_Si": 11, "O_O_bonds": 0}, "HSE06_on_that_structure": {"vacuum_step_hafnia_less_silica_eV": -1.062, "slab_gap_eV": 4.488}, "structure_from_the_learned_potentials": {"cell_angstrom": [10.5, 10.5, 29.0], "elements": "O O Si O Si O Si O O O O Si O Si O O Si O O O O O O Si O O O O Si O O O Si Si Si O O Si O O Si O Si O O Si Si O O Si O Si Si O Si Si O O O O O O O O O O O Si O O Si Si O O Hf Hf O O O Hf Hf O O O O Hf Hf O Hf O Hf Hf O O O O O O O Hf Hf O O O O O O O O O Hf Hf O O O Hf Hf O O Hf O Hf O O O O Hf O Hf Hf O Hf Hf O O O O O Hf O Hf O O O O Al Al O Po Al O O O O Al O O O O O Po O O Al Al", "tags": "000011001110110101010000001100001000010110110011101011110100011001001010111221221112122122212111212211112111122112121222212221112221122212121221111111111111111111111", "positions_angstrom": [[2.664, 7.051, 7.615], [5.564, 3.476, 8.086], [6.219, 0.589, 7.116], [2.446, 10.055, 9.026], [4.103, 4.453, 11.963], [9.185, 9.939, 12.245], [6.163, 3.412, 6.585], [1.375, 8.033, 5.582], [9.132, 6.558, 14.637], [6.489, 6.842, 10.154], [0.639, 5.573, 10.333], [8.824, 4.387, 7.404], [5.27, 4.855, 17.843], [5.922, 1.242, 12.18], [7.292, 1.156, 8.228], [10.411, 4.083, 12.347], [5.41, 6.345, 6.092], [3.94, 7.223, 9.887], [6.736, 7.254, 5.783], [10.488, 7.147, 12.418], [0.376, 8.959, 7.833], [8.032, 5.595, 8.083], [9.531, 3.603, 8.644], [0.558, 3.048, 8.666], [3.46, 4.846, 8.664], [6.916, 9.828, 6.381], [4.453, 0.638, 11.896], [6.513, 2.52, 13.113], [0.179, 8.973, 6.235], [4.008, 6.889, 5.398], [3.392, 2.081, 8.686], [5.607, 4.732, 5.768], [1.057, 4.308, 11.181], [7.649, 8.38, 6.574], [3.836, 6.4, 8.542], [9.908, 4.815, 6.263], [5.872, 1.86, 6.119], [0.142, 6.958, 14.059], [5.21, 6.528, 7.691], [1.106, 8.012, 10.174], [9.976, 0.508, 11.339], [7.77, 8.082, 8.184], [5.119, 7.197, 11.016], [9.075, 7.032, 10.149], [9.162, 8.438, 5.936], [3.307, 0.58, 8.064], [7.793, 6.834, 9.184], [7.041, 4.775, 15.025], [0.377, 1.381, 12.299], [0.934, 4.253, 6.157], [4.49, 3.581, 10.604], [4.21, 3.451, 8.95], [7.514, 0.84, 9.837], [7.38, 9.81, 10.42], [1.045, 9.313, 9.247], [7.66, 9.41, 12.051], [0.987, 2.714, 5.536], [6.444, 1.725, 10.7], [1.383, 4.032, 7.687], [1.86, 5.415, 5.524], [4.829, 0.07, 7.812], [1.12, 3.042, 10.169], [0.184, 10.345, 10.085], [2.594, 0.757, 6.609], [7.766, 3.491, 6.604], [8.895, 1.46, 10.494], [0.278, 0.039, 5.728], [2.464, 6.873, 5.995], [7.526, 7.961, 12.63], [0.528, 1.597, 7.917], [0.038, 7.006, 10.831], [1.073, 1.298, 6.388], [4.65, 8.472, 17.667], [8.693, 6.417, 17.553], [9.189, 7.841, 18.727], [2.511, 8.619, 23.181], [1.04, 8.622, 21.788], [1.772, 1.828, 18.341], [9.011, 8.63, 21.581], [2.512, 1.618, 23.181], [3.686, 8.398, 19.409], [2.595, 6.512, 19.131], [5.042, 6.93, 20.011], [1.365, 10.371, 23.602], [2.338, 10.03, 13.133], [2.512, 5.116, 23.179], [10.428, 3.369, 22.066], [2.591, 3.842, 19.601], [7.765, 5.121, 23.165], [3.81, 6.868, 23.551], [5.174, 6.87, 22.076], [3.318, 1.873, 19.558], [3.808, 10.369, 23.556], [10.276, 3.424, 19.926], [2.499, 10.076, 19.297], [2.172, 10.473, 16.217], [9.011, 1.62, 21.583], [10.199, 0.191, 19.759], [1.043, 5.118, 21.782], [5.172, 10.37, 22.078], [8.599, 4.918, 16.307], [1.08, 5.666, 14.296], [5.006, 10.074, 19.95], [10.399, 6.715, 19.939], [3.757, 8.624, 21.595], [10.067, 1.454, 17.41], [0.08, 8.693, 17.71], [5.056, 3.274, 19.909], [6.387, 7.55, 15.152], [6.287, 8.621, 21.782], [5.176, 3.369, 22.075], [1.016, 2.824, 16.644], [5.656, 10.302, 16.336], [6.289, 1.618, 21.789], [7.512, 5.444, 12.584], [10.43, 6.87, 22.064], [0.961, 5.074, 19.348], [9.062, 6.873, 23.534], [6.619, 10.368, 23.6], [7.764, 8.621, 23.167], [9.015, 5.122, 21.58], [3.988, 1.241, 16.164], [1.364, 3.37, 23.602], [9.06, 10.373, 23.544], [3.761, 1.617, 21.595], [5.636, 2.635, 15.983], [0.928, 10.412, 18.089], [4.664, 1.472, 18.134], [7.766, 1.619, 23.171], [10.426, 10.373, 22.068], [3.809, 3.365, 23.551], [6.117, 3.094, 17.936], [9.182, 1.848, 19.216], [6.289, 5.121, 21.781], [6.62, 3.373, 23.596], [1.367, 6.867, 23.597], [0.582, 4.55, 17.506], [9.06, 3.371, 23.536], [6.16, 10.209, 18.333], [3.761, 5.116, 21.595], [4.184, 5.204, 19.426], [1.043, 1.621, 21.786], [6.621, 6.872, 23.595], [7.606, 8.998, 18.658], [4.902, 8.488, 11.915], [5.243, 8.58, 15.908], [2.166, 9.311, 14.847], [2.965, 2.887, 16.4], [2.445, 1.604, 12.863], [7.442, 6.797, 13.985], [8.046, 3.596, 17.716], [4.781, 5.894, 11.915], [3.916, 8.839, 14.683], [2.451, 4.453, 11.95], [5.82, 3.584, 14.518], [7.24, 1.397, 18.829], [4.447, 3.863, 13.415], [9.897, 3.701, 15.34], [0.837, 8.242, 14.717], [1.415, 2.599, 14.405], [8.136, 3.685, 12.057], [6.673, 10.464, 12.854], [4.022, 1.064, 14.212], [4.202, 9.644, 13.03], [0.507, 4.077, 14.051]]}, "structure_after_r2SCAN": {"cell_angstrom": [10.5, 10.5, 29.0], "elements": "O O Si O Si O Si O O O O Si O Si O O Si O O O O O O Si O O O O Si O O O Si Si Si O O Si O O Si O Si O O Si Si O O Si O Si Si O Si Si O O O O O O O O O O O Si O O Si Si O O Hf Hf O O O Hf Hf O O O O Hf Hf O Hf O Hf Hf O O O O O O O Hf Hf O O O O O O O O O Hf Hf O O O Hf Hf O O Hf O Hf O O O O Hf O Hf Hf O Hf Hf O O O O O Hf O Hf O O O O Al Al O Po Al O O O O Al O O O O O Po O O Al Al", "tags": "000011001110110101010000001100001000010110110011101011110100011001001010111221221112122122212111212211112111122112121222212221112221122212121221111111111111111111111", "positions_angstrom": [[2.664, 7.051, 7.615], [5.564, 3.476, 8.086], [6.219, 0.589, 7.116], [2.446, 10.055, 9.026], [4.259, 4.382, 11.93], [8.954, 10.501, 12.343], [6.163, 3.412, 6.585], [1.375, 8.033, 5.582], [9.46, 6.414, 14.416], [6.656, 6.69, 10.115], [0.725, 5.42, 10.162], [8.824, 4.387, 7.404], [5.663, 4.254, 17.385], [5.814, 1.23, 12.253], [7.292, 1.156, 8.228], [10.741, 4.004, 12.318], [5.41, 6.345, 6.092], [4.014, 7.12, 9.924], [6.736, 7.254, 5.783], [10.801, 6.963, 12.217], [0.376, 8.959, 7.833], [8.032, 5.595, 8.083], [9.531, 3.603, 8.644], [0.558, 3.048, 8.666], [3.46, 4.846, 8.664], [6.916, 9.828, 6.381], [4.612, 0.56, 11.34], [6.613, 2.326, 13.219], [0.179, 8.973, 6.235], [4.008, 6.889, 5.398], [3.392, 2.081, 8.686], [5.607, 4.732, 5.768], [1.221, 4.264, 11.084], [7.649, 8.38, 6.574], [3.836, 6.4, 8.542], [9.908, 4.815, 6.263], [5.872, 1.86, 6.119], [0.459, 6.798, 13.852], [5.21, 6.528, 7.691], [1.348, 7.766, 9.909], [10.02, 0.453, 11.208], [7.77, 8.082, 8.184], [5.299, 7.013, 10.906], [9.271, 7.048, 10.013], [9.162, 8.438, 5.936], [3.307, 0.58, 8.064], [7.931, 6.82, 9.151], [7.659, 4.044, 14.689], [0.62, 1.231, 12.046], [0.934, 4.253, 6.157], [4.564, 3.491, 10.578], [4.21, 3.451, 8.95], [7.64, 0.896, 9.827], [7.477, 9.834, 10.352], [1.113, 9.179, 9.232], [7.711, 9.485, 11.95], [0.987, 2.714, 5.536], [6.809, 1.735, 10.947], [1.383, 4.032, 7.687], [1.86, 5.415, 5.524], [4.829, 0.07, 7.812], [1.273, 2.972, 10.107], [0.162, 9.779, 10.374], [2.594, 0.757, 6.609], [7.766, 3.491, 6.604], [9.169, 1.363, 10.163], [0.278, 0.039, 5.728], [2.464, 6.873, 5.995], [7.979, 8.012, 12.423], [0.528, 1.597, 7.917], [0.233, 6.88, 10.631], [1.073, 1.298, 6.388], [5.034, 8.006, 17.201], [9.021, 5.965, 17.342], [9.669, 7.387, 18.488], [2.944, 7.951, 22.716], [1.474, 7.954, 21.322], [2.045, 1.237, 18.026], [9.445, 7.962, 21.115], [2.946, 0.949, 22.715], [4.103, 7.781, 18.99], [3.006, 5.896, 18.643], [5.448, 6.311, 19.524], [1.799, 9.702, 23.136], [2.724, 9.93, 12.826], [2.946, 4.447, 22.713], [10.862, 2.7, 21.6], [2.989, 3.23, 19.117], [8.199, 4.453, 22.7], [4.244, 6.2, 23.086], [5.608, 6.202, 21.61], [3.688, 1.235, 19.118], [4.242, 9.7, 23.091], [10.678, 2.782, 19.466], [2.912, 9.476, 18.83], [2.436, 10.271, 15.784], [9.445, 0.952, 21.118], [10.575, -0.54, 19.321], [1.477, 4.45, 21.317], [5.606, 9.701, 21.612], [9.093, 4.437, 16.196], [1.451, 5.583, 14.237], [5.423, 9.436, 19.506], [10.862, 6.057, 19.49], [4.191, 7.955, 21.13], [10.419, 0.826, 16.996], [0.567, 8.035, 17.308], [5.442, 2.64, 19.453], [6.565, 6.983, 14.72], [6.721, 7.953, 21.316], [5.61, 2.7, 21.609], [1.413, 2.114, 16.233], [6.17, 9.841, 15.89], [6.723, 0.95, 21.323], [7.896, 5.244, 12.43], [10.864, 6.202, 21.598], [1.347, 4.417, 18.88], [9.496, 6.205, 23.068], [7.053, 9.699, 23.134], [8.198, 7.953, 22.701], [9.449, 4.454, 21.115], [4.472, 0.718, 15.705], [1.798, 2.702, 23.136], [9.494, 9.704, 23.078], [4.195, 0.948, 21.129], [5.947, 2.165, 15.74], [1.309, 9.8, 17.675], [5.044, 0.826, 17.694], [8.2, 0.95, 22.706], [10.86, 9.704, 21.603], [4.243, 2.697, 23.085], [6.51, 2.498, 17.647], [9.588, 1.188, 18.853], [6.723, 4.453, 21.315], [7.054, 2.705, 23.131], [1.801, 6.199, 23.131], [0.825, 3.878, 17.01], [9.493, 2.703, 23.071], [6.574, 9.643, 17.915], [4.195, 4.448, 21.129], [4.56, 4.6, 18.978], [1.477, 0.953, 21.321], [7.055, 6.203, 23.129], [8.067, 8.508, 18.236], [5.243, 8.324, 11.736], [5.594, 8.178, 15.489], [2.474, 9.144, 14.435], [3.379, 2.291, 16.179], [2.676, 1.442, 12.346], [7.883, 6.726, 13.607], [8.448, 3.065, 17.442], [5.0, 5.778, 11.891], [4.272, 8.839, 14.393], [2.617, 4.47, 11.853], [5.893, 3.332, 14.474], [7.647, 0.816, 18.433], [4.573, 3.797, 13.392], [10.15, 3.307, 14.765], [1.107, 8.158, 14.387], [1.937, 2.434, 14.077], [8.512, 3.444, 13.125], [6.467, 10.251, 12.768], [4.582, 1.096, 13.618], [4.676, 9.578, 12.722], [1.075, 3.957, 13.884]]}, "run_times": ["melt and quench of 2 cells with the learned potential PET-MAD, 64 runs (165 atoms): 3,810 to 7,407 s each on 4 vCPUs (AMD EPYC).", "r²SCAN relaxation, 127 runs (165 atoms): 298 to 1,766 s each on 16 vCPUs (AMD EPYC, Intel Xeon).", "HSE06 single point, 4 runs (165 atoms): 636 to 881 s each on 16 vCPUs (AMD EPYC, Intel Xeon)."]}